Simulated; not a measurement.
{"formula": "RbK2Gd(AsO4)2", "space_group": "P-3m1", "property": "magnetic ground state among collinear orders", "method": {"name": "r²SCAN", "program": "dft", "known_error": "On compounds whose moments are Gd's in our tests, it told rightly whether a magnet has a net moment or is an antiferromagnet in 74 of 88, and gave a net moment to 14 of the 68 antiferromagnets. Its competing phases and elements may have used any of our builds. Put on one zero, their energies agreed within 0.13 meV per atom in nine of ten, but about one magnetic run in fifty ended in another state."}, "notes": ["The moments are spins alone, and a site's is that within a sphere whose radius is about 0.4 of its atom's shortest bond.", "The gap in r²SCAN is typically 20 to 30% too narrow, by our tests."], "caution": "Some of these results are doubtful; see the notes after them.", "values": {"magnetic_order": "ferromagnetic", "kind_of_order_is_decided_in_this_method": false, "net_moment_μB_per_formula_unit": 7.0, "magnetisation_T": 0.35, "site_moments_μB": {"Gd": 6.85}, "list_of_orders": [{"order": "spins opposed in 2/3 of the Gd–Gd pairs at 5.91 Å and all at 7.66 Å", "energy_meV_per_magnetic_atom": -0.1}, {"order": "spins opposed in 2/3 of the Gd–Gd pairs at 5.91 Å and none at 7.66 Å", "energy_meV_per_magnetic_atom": -0.1}, {"order": "spins opposed in none of the Gd–Gd pairs at 5.91 Å and all at 7.66 Å", "energy_meV_per_magnetic_atom": 0.0}, {"order": "parallel spins", "energy_meV_per_magnetic_atom": 0}]}, "structure": {"cell": {"a": 5.909, "c": 7.663}, "sites": [["Rb", "1a", 0, 0, 0], ["K", "2d", "1/3", "2/3", 0.3064], ["Gd", "1b", 0, 0, 0.5], ["As", "2d", "1/3", "2/3", 0.7601], ["O", "2d", "1/3", "2/3", 0.9749], ["O", "6i", 0.1795, 0.8205, 0.6743]], "relaxed_in": "r²SCAN", "starting_structure": "a calculated one from the Open Quantum Materials Database"}, "ground_state": {"method": "r²SCAN", "program": "dft", "energy_above_hull_meV_per_atom": 6}, "notes_on_the_results": {"notes": ["By their coarse meshes of k-points, the list's energies can be several meV off.", "The lowest orders that were compared lie within 1 meV per magnetic atom of each other, so in this method the crystal would order only below about 10 K, if at all, unless other pairs of spins couple more strongly.", "The magnetic order is undecided, since the lowest states are too close to rank with confidence. One of them has opposed spins and no net moment, and the values are for another.", "No state is clearly lower than this one, of those found from four collinear starts. The list's distances and energies, per Gd, are from rougher runs with fewer k-points, on the structure relaxed from parallel spins. With the full k-points, and relaxed only where that promised a gain, the best other state lies 0.1 meV per Gd lower. That is so slight that parallel spins are shown by convention. The gap depends on the order: in r²SCAN and on the same k-points, another state, with opposed spins and no net moment, has a gap that is 0.08 eV wider."]}}